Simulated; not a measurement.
{"formula": "Y(SO4)(OH)", "space_group": "P2_1/c", "property": "band gap under pressure", "method": {"name": "r²SCAN, from cells of slightly less and more volume with the shape and atoms relaxed, at 0 K", "program": "dft", "known_error": "In our tests of r²SCAN on nine mostly stiff crystals without moments, the gap's dE/d ln V was on average 1.0 eV from the measured one and its dE/dP 7 meV per GPa, though a soft crystal's error per GPa can be many times that."}, "notes": ["The remaining notes are on the crystal's structure and ground state.", "The gap in r²SCAN is typically 20 to 30% too narrow, by our tests."], "caution": "Some of these results are doubtful; see the notes after them.", "values": {"gap_slope_with_pressure_meV_per_GPa": null, "gap_slope_with_log_volume_eV": null, "least_direct_gap_slope_with_log_volume_eV": -3.56, "hydrostatic_bulk_modulus_GPa": 67.6}, "structure": {"cell": {"a": 7.966, "b": 10.943, "c": 10.993, "beta": 132.37}, "sites": [["Y", "4e", 0.2118, 0.0622, 0.3726], ["Y", "4e", 0.2787, 0.575, 0.5904], ["H", "4e", 0.0446, 0.1189, 0.8803], ["H", "4e", 0.4493, 0.5873, 0.1427], ["S", "4e", 0.1339, 0.1704, 0.6349], ["S", "4e", 0.4104, 0.6914, 0.3666], ["O", "4e", 0.0298, 0.5446, 0.6301], ["O", "4e", 0.0484, 0.5948, 0.902], ["O", "4e", 0.0977, 0.2004, 0.1576], ["O", "4e", 0.1243, 0.171, 0.4966], ["O", "4e", 0.2318, 0.6278, 0.3513], ["O", "4e", 0.3186, 0.7389, 0.2059], ["O", "4e", 0.3546, 0.1248, 0.7833], ["O", "4e", 0.4057, 0.1052, 0.072], ["O", "4e", 0.4857, 0.0124, 0.3572], ["O", "4e", 0.4956, 0.7059, 0.9815]], "relaxed_in": "r²SCAN", "starting_structure": "a measured one from the Crystallography Open Database"}, "ground_state": {"method": "r²SCAN", "program": "dft", "energy_above_hull_meV_per_atom": 0, "band_gap_eV": 6.27, "magnetic_order": "none"}, "notes_on_the_results": {"notes": ["With 2% less and more volume (steps of 0.02 in ln V), and the shape and atoms relaxed, the pressure changes by +1.43 and −1.27 GPa, which is a bulk modulus of 67.6 GPa. Each 1% of volume changes a by 0.11%, b by 0.54% and c by 0.26%, and the angles too.", "The r²SCAN gap changes by +25 meV when squeezed and by −54 meV when stretched. Those make no single slope, as the bottom of the conduction bands moves to another k-point when stretched. The squeezed side alone gives a dE/d ln V of −1.23 eV and the stretched side −2.71, and neither counts as a result.", "The least direct gap changes by +72 meV when squeezed and by −70 meV when stretched, so its dE/d ln V is −3.56 eV and its dE/dP is 52.7 meV per GPa."]}, "run_times": {"this_property": ["r²SCAN relaxation in a fixed cell, 7 runs (64 atoms, 60 k-points): from 42 s (4 steps) to 2.1 min (6 steps) on 16 vCPUs, summing to 8.2 min.", "r²SCAN single point with band energies, 3 runs (64 atoms, 16 k-points): from 38 s (bands at 50 k-points) to 57 s (bands at 51 k-points) on 16 vCPUs (Intel Xeon), summing to 2.4 min.", "Together these used 2.8 vCPU-hours."]}}